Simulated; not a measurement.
{"formula": "BaSrCuGeSi2", "space_group": "Fmmm", "property": "plasma frequency and Fermi velocity", "method": {"name": "r²SCAN", "program": "The DFT code and BoltzTraP2 26.3.1", "known_error": "In our tests on 28 metals, its plasma frequencies missed the measured ones by 13% in the median and were mostly too high, most of all in the magnets Fe and FeSn, at 1.7 and 2.6 times the measured."}, "notes": ["BoltzTraP2 interpolated the bands from 320 irreducible k-points. The sums over the Fermi surface are at 300 K, without spin–orbit coupling. The plasma frequency is Drude's, unscreened. All electrons are taken to have one mean free path λ, which isn't calculated. Correlations that make electrons heavier are left out."], "caution": "Some of these results are doubtful; see the notes after them.", "structure": {"cell": {"a": 8.327, "b": 9.656, "c": 14.581}, "sites": [["Ba", "8f", 0.25, 0.25, 0.25], ["Sr", "8h", 0, 0.2425, 0], ["Cu", "8i", 0, 0, 0.3396], ["Ge", "8i", 0, 0, 0.165], ["Si", "16n", 0.243, 0, 0.419]], "relaxed_in": "r²SCAN", "starting_structure": "a calculated one from the Open Quantum Materials Database"}, "values": {"plasma_frequency_eV": 1.29, "rms_fermi_velocity_1e5_m_per_s": 3.05, "resistivity_times_mean_free_path_1e-16_ohm_m2": 97.2, "lowest_plasma_frequency_eV": 0.86, "highest_plasma_frequency_eV": 1.79, "resistivity_times_mean_free_path_along_best_axis_1e-16_ohm_m2": 52.9, "resistivity_times_mean_free_path_along_worst_axis_1e-16_ohm_m2": 214}, "ground_state": {"method": "r²SCAN", "program": "dft", "energy_above_hull_meV_per_atom": 19, "magnetic_order": "none"}, "notes_on_the_results": {"notes": ["The plasma frequency is 1.79 eV along a, 1.04 along b and 0.86 along c, with a root mean square of 1.29. On their own k-mesh, these sums have 0.17 states per eV and atom at the Fermi level.", "The resistivity times λ is 52.9 × 10⁻¹⁶ Ω m² along a, 137 along b and 214 along c, with a harmonic mean of 97.2.", "In this method it has few carriers, whose number rests on a slight overlap of the bands, so these figures are only rough."]}, "run_times": {"this_property": ["r²SCAN single point with band energies, 5 runs (12 atoms, 144 k-points): from 9 s (bands at 58 k-points) to 20 s (bands at 320 k-points) on 16 vCPUs (AMD EPYC), summing to 76 s.", "BoltzTraP2, band interpolation and Boltzmann transport, 3 runs (12 atoms, 6 bands): from 2 s (58 irreducible k-points) to 4 s (320 irreducible k-points) on 4 vCPUs (AMD EPYC), summing to 8 s.", "Together these used 21 vCPU-minutes."]}}